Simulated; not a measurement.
{"series": "Crystals of Fe with 1 ligand bound by 5 C, 1 ligand bound by 5 P", "what_changes": "the ligands, or the crystal's form", "about": "These values are gathered from the members' own records, and the series may have further members that aren't given here. A pair of members is compared in the methods that have both. The methods disagree on it if two put it in opposite orders, each by more than any stated margin, and it's otherwise too close to tell if one is within that margin. Signs are counted likewise. A percentage is null where the mean size is within the margin. Agreement between methods doesn't show that they're right.", "quantities": [{"quantity": "the static energy of sublimation, in kJ/mol", "methods_and_checks": ["Plane-wave PAW DFT in VASP 6.6.1, at 520 eV, without spin–orbit coupling. rev-vdW-DF2 relaxed the crystal, with its cell and in its starting symmetry unless a mode at Γ proved clearly unstable, and the free molecule. r²SCAN-D4, r²SCAN+rVV10 and, in all but the dearest crystals, PBE0-D4 are single points on those structures. The compound is taken to stay this crystal and to evaporate whole: melting, other crystal forms, the loss of a ligand and decomposition weren't calculated, so a value doesn't show that it can be sublimed. In a check against measurements, rev-vdW-DF2 met our marks for enthalpies and temperatures, but missed our mark for changes between like compounds. They're mostly halides, carbonyls, cyclopentadienyls and β-diketonates, with no amide or alkoxide. Some vibrations, single points and gases' shapes were redone after its first scores. On 69 measured crystals the enthalpy's mean error was 13% in rev-vdW-DF2, 13% in r²SCAN-D4, 19% in r²SCAN+rVV10 and 11% in PBE0-D4, with biases of +8%, +3%, +17% and +3%. Part of that is the measurements', as two of one compound differ by 13% on average, in the 39 that have several. In rev-vdW-DF2 the change between 92 like pairs was off by 14 kJ/mol (81% of its mean size), with the right sign in 40 of the 53 changes of 10 kJ/mol or more. On 29, the kelvins at which a measured pressure is reached were off by 8%, 12%, 8% and 12%, in that order of methods, and the pressures by a mean 1.0, 1.6, 1.0 and 1.7 powers of ten. For the 16 metal-organics, hypothetical packings included, log10 of the calculated pressure over the measured one averaged +1.2, +1.9, +0.1 and +2.4, and 9 M(acac)3's entropies of sublimation were 12 to 20% too high, which r²SCAN+rVV10's high enthalpies offset. Hypothetical packings were off by 24% in 25 enthalpies and 15% in 6 temperatures, in rev-vdW-DF2. The worst temperature, ZrBr4's, was off by -44%."], "members": [{"member": "Fe(C5H4tBu)(P5) (C5H4tBu is CC(C)(C)c1cc[cH-]c1; P5 is p1pp[p-]p1) in Pnma, COD 1517873", "rev-vdW-DF2": 117.5, "r²SCAN-D4": 103.0, "r²SCAN+rVV10": 114.2, "PBE0-D4": 111.6}, {"member": "Fe(C13H21)(P5) (C13H21 is CC(C)(C)c1cc[c-](C(C)(C)C)c1; P5 is p1pp[p-]p1) in Pca2_1, COD 1517874", "rev-vdW-DF2": 126.6, "r²SCAN-D4": 108.1, "r²SCAN+rVV10": 123.3, "PBE0-D4": 113.1}, {"member": "Fe(C17H29)(P5) (C17H29 is CC(C)(C)c1cc(C(C)(C)C)[c-](C(C)(C)C)c1; P5 is p1pp[p-]p1) in P2_1/c, COD 1517875", "rev-vdW-DF2": 137.1, "r²SCAN-D4": 117.1, "r²SCAN+rVV10": 135.6, "PBE0-D4": 117.6}], "agreement": {"margin": 2.0, "all methods": {"on_each_member's_sign": {"agree": 3, "disagree": 0}, "on_each_pair's_order": {"agree": 2, "disagree": 0, "too_close_to_tell": 1}}, "r²SCAN-D4 against rev-vdW-DF2": {"on_each_member's_sign": {"agree": 3, "disagree": 0}, "on_each_pair's_order": {"agree": 3, "disagree": 0}, "mean_difference": -17.7, "mean_absolute_difference_as_percent_of_the_mean_size": 13.9, "mean_absolute_difference_in_changes_between_members_as_percent_of_their_mean_size": 28.1}, "r²SCAN+rVV10 against rev-vdW-DF2": {"on_each_member's_sign": {"agree": 3, "disagree": 0}, "on_each_pair's_order": {"agree": 3, "disagree": 0}, "mean_difference": -2.7, "mean_absolute_difference_as_percent_of_the_mean_size": 2.1, "mean_absolute_difference_in_changes_between_members_as_percent_of_their_mean_size": 9.2}, "PBE0-D4 against rev-vdW-DF2": {"on_each_member's_sign": {"agree": 3, "disagree": 0}, "on_each_pair's_order": {"agree": 2, "disagree": 0, "too_close_to_tell": 1}, "mean_difference": -13.0, "mean_absolute_difference_as_percent_of_the_mean_size": 10.2, "mean_absolute_difference_in_changes_between_members_as_percent_of_their_mean_size": 69.4}}}]}